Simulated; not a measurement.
{"material": "amorphous B₅₂H₂₃N₁₅Si₁₀ at 2.345 g/cm³", "nominal_atomic_percent": {"B": 52.0, "H": 23.0, "N": 15.0, "Si": 10.0}, "how_its_cells_were_made": "Learned potentials (NEPs) cooled 6 melts of about 120 atoms (starting temperature 3000 to 3300 K) at 6.6 to 7.3 K/ps, at the stated density. Of several coolings of each, the amorphous one of lowest energy was annealed by the learned potential PET-MAD. The amorphous ones were 6 from NEP89. VASP, in r²SCAN+rVV10 without spin, then relaxed each glass's atoms at 0 K. Springs hindered gas molecules from forming while it was hot. The density is an input. So fast a quench leaves far more dangling bonds than a real film has, and the composition may really crystallise or unmix.", "cells": 6, "density": {"method": "It's an input.", "g_per_cm3": 2.34}, "pressure": {"method": "The static pressure at that density, in r²SCAN+rVV10 by our DFT code.", "known_error": "It was within 1.5 GPa of VASP's in 19 films. It depends on the quench, and isn't a prediction of a deposited film's stress.", "gpa": 6.7}, "thermal_conductivity": {"method": "Calculated by the harmonic theory of Allen and Feldman, in r²SCAN+rVV10 without spin, by our plane-wave PAW DFT code. That relaxed each cell's atoms again at its volume, to 0.003 eV/Å, and found its force constants by perturbation theory, at 500 eV and the k-point (¼, ¼, ¼). They were interpolated to 4×4×4 wavevectors, with the long-ranged forces of the Born charges. Those forces are left out in cells 2 and 6, and the levels there are smeared by 0.05 eV. A mode's diffusivity sums its couplings to the others by the heat flux, and we gave that sum's delta function a Gaussian's standard deviation of 2 to 2.1 meV, which is four spacings of the lower half of the modes. The modes have Bose–Einstein statistics, and the structure is frozen at every temperature. Anharmonicity, the long free paths of sound waves, any electrons' heat and a film's interfaces are left out.", "known_error": "It failed its check, and can read far too low. For 17 films of silicon nitride, silicon and carbon at room temperature, it gave a median 0.7 of the measured value, and 0.4 to 1.0 for eight in ten. It told them apart no better than one constant does. Hydrogenated silicon came out at a third of the measured value, and a bulk diamond-like carbon at under a tenth. Three carbon films read 0.8 to 1.5 at room temperature, and 0.4 to 0.9 at 100 K.", "numerical_tests": "In tests on ten networks' cells, more k-points moved the value at 300 K by 1% or less, and the Born charges' forces by up to 3%. Twice the atoms raised silicon's by 11%. VASP's force constants, with our own sum, agreed within about 1% in one cell.", "cautions": ["Some of these results are doubtful; see the notes after them."], "at_300_k_w_per_m_k": 1.11, "its_standard_error_over_the_cells": 0.02, "by_cell_at_300_k_w_per_m_k": {"1": 1.09, "2": 1.21, "3": 1.09, "4": 1.09, "5": 1.09, "6": 1.07}, "thermal_diffusivity_at_300_k_mm2_per_s": 0.473, "by_temperature_w_per_m_k": {"100 K": 0.411, "150 K": 0.651, "200 K": 0.843, "250 K": 0.992, "300 K": 1.11, "400 K": 1.26, "500 K": 1.36, "600 K": 1.42}, "notes_on_the_results": {"cautions": ["In cell 2, halving or doubling the Gaussian changes the value at 300 K by 11%.", "In every cell, halving or doubling the Gaussian changes the value at 100 K by 20 to 28%.", "Cell 2: Its response to a field was very uneven, or off by over 10% by the program's estimate, so it was run again without the field."]}}, "minimum_thermal_conductivity": {"method": "Cahill and Pohl's formula, for comparison, with the speeds of sound from Voigt's averages of VASP's r²SCAN+rVV10 elastic constants. For those a learned potential proposed how the ions follow a strain.", "known_error": "For 17 films, the value at 300 K was a median 0.75 of the measured one, and 0.55 to 1.5 for eight in ten. It told them apart no better than one constant does.", "longitudinal_and_transverse_speeds_km_per_s": [10.9, 6.32], "at_300_k_w_per_m_k": 1.9, "at_high_temperature_w_per_m_k": 3.4}, "thermodynamics": {"method": "Our harmonic sums over the same r²SCAN+rVV10 modes of our DFT code, at constant volume.", "known_error": "They weren't checked against measurements. They leave out anharmonicity, expansion, the glass transition and the configurational entropy.", "heat_capacity_j_per_g_k": {"100 K": 0.181, "150 K": 0.378, "200 K": 0.593, "250 K": 0.804, "300 K": 0.996, "400 K": 1.31, "500 K": 1.53, "600 K": 1.68}, "vibrational_entropy_at_300_k_j_per_k_and_mole_of_atoms": 6.94, "zero_point_energy_mev_per_atom": 157.0}, "vibrations": {"method": "Our sums over the same harmonic r²SCAN+rVV10 modes and Allen–Feldman diffusivities of our DFT code, with the cells pooled. A participation ratio is 1 where all atoms share a mode's energy equally.", "known_error": "They weren't checked against measurements. In four cells of various glasses, VASP's wavenumbers agreed within about 5 cm⁻¹ (root mean square). So small a cell describes the lowest band poorly, and overstates a localised mode's participation ratio.", "columns": ["per cent of the modes", "their mean diffusivity in mm²/s", "per cent of the conductivity at 300 K", "their mean participation ratio at Γ", "per cent of the infrared intensity at Γ, by the Born charges of cells 1, 3, 4 and 5"], "by_wavenumber_per_cm": {"0 to 200": [4.4, 1.414, 29.2, 0.26, 1.1], "200 to 400": [15.0, 0.632, 39.3, 0.34, 4.2], "400 to 600": [17.4, 0.348, 19.1, 0.37, 7.8], "600 to 800": [19.1, 0.205, 8.3, 0.33, 13.0], "800 to 1000": [20.0, 0.137, 3.5, 0.26, 19.5], "1000 to 1200": [11.5, 0.068, 0.6, 0.12, 16.2], "1200 to 1400": [4.1, 0.048, 0.1, 0.06, 15.0], "1400 to 1600": [0.7, 0.012, 0.0, 0.03, 2.6], "1600 to 1800": [0.4, 0.013, 0.0, 0.01, 2.8], "1800 to 2000": [0.3, 0.003, 0.0, 0.01, 1.3], "2000 to 2200": [0.7, 0.006, 0.0, 0.01, 4.5], "2200 to 2400": [0.9, 0.001, 0.0, 0.01, 3.2], "2400 to 2600": [1.4, 0.001, 0.0, 0.01, 2.6], "2600 to 2800": [2.8, 0.001, 0.0, 0.01, 2.5], "2800 to 3000": [0.6, 0.001, 0.0, 0.01, 1.8], "3200 to 3400": [0.4, 0.0, 0.0, 0.01, 1.5], "3400 to 3600": [0.3, 0.0, 0.0, 0.01, 0.4]}}, "dielectric_response": {"method": "Perturbation theory in r²SCAN+rVV10 by our DFT code, on a shifted 2×2×2 mesh, with the ions' part from the harmonic modes at Γ. One soft mode can dominate that part in a cell, so these are medians over cells 1, 3, 4 and 5.", "known_error": "These weren't checked against measurements, and defect levels in a quenched cell's gap can inflate them. In 16 cells the electronic constant was a median 7% above that of a method in VASP, and the static one 11%.", "electronic_dielectric_constant": 8.37, "static_dielectric_constant": 11.9, "mean_born_charges_e": {"B": 0.3, "H": -0.25, "N": -2.6, "Si": 2.92}}, "run_times": ["r²SCAN+rVV10 relaxation, perturbation theory with a field and Allen–Feldman sums in our DFT code, 5 runs (118 to 122 atoms): 514 to 575 s each on 16 vCPUs (AMD EPYC).", "r²SCAN+rVV10 relaxation, perturbation theory and Allen–Feldman sums in our DFT code, 2 runs (118 to 122 atoms): 426 to 458 s each on 16 vCPUs (AMD EPYC)."]}